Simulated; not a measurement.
{"formula": "Ti3Ir2Ge3", "space_group": "P-62m", "property": "Bader charges", "method": {"name": "r²SCAN, with Bader's analysis of the density", "program": "our DFT code", "known_error": "In our tests on over 100 crystals, our DFT code's and VASP's mean charges of an element differed by 0.01 e in the median, and by about 0.3 e at most, in perchlorates, where our DFT code's match a calculation with all the electrons."}, "notes": ["A Bader charge is not an oxidation state: in a salt it's usually smaller, and in an alloy it also counts how the atoms share the space.", "Our own script averages the atoms' charges, and gives any maximum of the density on a bond between two like atoms of a non-metal or metalloid to those atoms.", "Electrons between the atoms, as in an electride, count as an atom's unless the density has a maximum there.", "The values leave out spin–orbit coupling."], "caution": "The crystal's structure or ground state is in some doubt; see the notes after the results.", "values": {"mean_charges_e": {"Ti": 1.43, "Ir": -1.4, "Ge": -0.5}, "mean_basin_volumes_Å3": {"Ti": 9.9, "Ir": 20.4, "Ge": 18.8}}, "structure": {"cell": {"a": 7.089, "c": 2.917}, "sites": [["Ti", "3f", 0.3448, 0, 0], ["Ir", "2d", "1/3", "2/3", 0.5], ["Ge", "3g", 0.7127, 0, 0.5]], "relaxed_in": "r²SCAN", "starting_structure": "a calculated one from the Alexandria database"}, "ground_state": {"method": "r²SCAN", "program": "our DFT code", "energy_above_hull_meV_per_atom": 67, "magnetic_order": "ferrimagnetic", "kind_of_order_is_decided_in_this_method": false}, "notes_on_the_results": {"notes": ["The remaining notes are on the crystal's structure and ground state.", "The magnetic order is undecided, since most of the net moment is that of Ti spins, alone or in chains or layers, on which the other spins' couplings largely cancel, and no order was obtained that differs only in that these alternate. DFT often gives a metal weak moments that the real one lacks, so this one's may not be real."]}, "run_times": {"this_property": ["Our DFT code, r²SCAN single point with Bader charges (8 atoms, 833 k-points, spin-polarised): 64 s on 16 vCPUs (AMD EPYC)."]}}